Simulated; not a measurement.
{"formula": "SmNi4Sn2", "space_group": "I4/mcm", "property": "optical response and colour of a metal", "method": {"name": "r²SCAN", "program": "our DFT code", "known_error": "In our tests on 21 metals, its reflectance near 633 nm missed the measured one by 4 percentage points in the median, but by 19 to 28 in copper, TiN and AuAl₂, and in an earlier test by 38 in VN."}, "notes": ["The spectrum is that of independent particles, without local fields or spin–orbit coupling. The free electrons' damping isn't calculated, but taken as 0.1 eV. The transitions between bands are smeared by 0.1 eV, and their lifetimes, which would smooth peaks and dips, are left out.", "A reflectance is a flat surface's at normal incidence, and the colour is that of its mirror reflection in daylight. They and ε are means over polarisations. The film is free-standing and has that mean ε, and the sunlight is AM1.5G. The sphere is far smaller than the wavelength, and a value for a range is a mean over photon energy.", "The 4f electrons of Sm are held in the core, so every transition from or to them is missing.", "The lowest plasmon is taken as the first energy at which ε₁ rises through zero with an ε₂ under 2, or under 5 if that zero is sharp. The strongest peak of energy loss can lie far higher. Over 8 eV ε₁ often grazes zero, so the plasmon can be many eV wide, and another zero could have counted. Its energy hasn't been tested against measurement.", "The remaining notes are on the crystal's structure and ground state.", "Sm is calculated as trivalent, with its 4f electrons held in the core, so their moment and levels are left out. Its PAW file is pslibrary's, regenerated with an added f projector that was set by agreement with VASP.", "The ground state's values with spin–orbit coupling are our DFT code's without it, plus the changes that VASP finds in r²SCAN, since our DFT code can't add it with our PAW files that hold 4f electrons in the core."], "structure": {"cell": {"a": 7.597, "c": 7.874}, "sites": [["Sm", "4a", 0, 0, 0.25], ["Ni", "16l", 0.1371, 0.6371, 0.1643], ["Sn", "8h", 0.3392, 0.8392, 0]], "relaxed_in": "r²SCAN", "starting_structure": "a calculated one from the Open Quantum Materials Database"}, "values": {"unscreened_plasma_energy_of_free_electrons_eV": 3.6, "least_unscreened_plasma_energy_over_polarisations_eV": 3.24, "polarisation_of_plasmon_and_onset": "along c", "lowest_plasmon_eV": 14.1, "interband_onset_eV": null, "reflectance_percent": {"450 nm": 43, "550 nm": 45, "633 nm": 51, "650 nm": 52}, "permittivity_at_633_nm": {"ε1": -1.3, "ε2": 15}, "interband_ε2": {"0.5 eV": 51, "0.75 eV": 35, "1 eV": 26, "1.25 eV": 23, "1.5 eV": 22, "2 eV": 14, "3 eV": 14, "5 eV": 8.4}, "plasmonic_quality_−ε1/ε2_at_633_nm": 0.08, "colour_CIELAB": {"L*": 74, "a*": 3, "b*": 3, "C*": 4}, "sunlight_absorbed_by_an_opaque_piece_percent": 46, "daylight_through_a_10_nm_film_percent": 32, "width_of_hyperbolic_range_eV": 0.0, "absorption_of_a_small_sphere_in_water_um2_per_um3": {"400 to 700 nm": 17, "700 to 1350 nm": 6.2}, "mean_interband_ε2_from_800_to_2500_nm": 29}, "ground_state": {"method": "r²SCAN", "program": "our DFT code", "energy_above_hull_meV_per_atom": 0, "magnetic_order_without_4f_moments": "none"}, "notes_on_the_results": {"notes": ["The free electrons' plasma energy is 3.60 eV (3.2 across c and 4.2 along c). The plasmon is given for light polarised along c, where the crystal conducts best. That polarisation's ε₁ first rises through zero at 1.26 eV, but with an ε₂ of 16 that is too damped to count as a plasmon. The lowest zero that is sharp, or has little loss, is the plasmon at 14.10 eV.", "For light polarised along c, the ε₂ of the transitions between bands is already over 1 at 0.3 eV, the lowest energy that is looked at, so no onset is given. A clear window, in which it stays under 1 just above the plasmon, is looked for only where the plasmon lies under 5 eV.", "At 633 nm, depending on the polarisation, it reflects 52% across c and 48% along c, a contrast of 4 points.", "The absorption of a small sphere of it in water has no strong, clear peak between 0.5 and 5 eV, but rises to 58 μm² per μm³ by 5 eV. The sphere's plasmon needs ε₁ near −3.5 and a small ε₂.", "From 2.96 eV to 3.58 eV, ε₁ is negative for one polarisation and positive for another, and that is the widest of several such stretches. But to count as hyperbolic it has to be larger in size than ε₂ in both, and no such range is 0.05 eV wide. Within that stretch it comes nearest at 3.38 eV, where ε is 2.4 + 12i across c and −2.0 + 9.7i along c."]}, "run_times": {"this_property": ["Our DFT code, r²SCAN single point with independent-particle optics (14 atoms, 256 k-points, 231 bands, k·p interpolation between the k-points): 2.8 min on 4 vCPUs (AMD EPYC)."]}}